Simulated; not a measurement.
{"formula": "CoGe", "space_group": "Pnma", "property": "electric field gradients and quadrupole couplings", "method": {"name": "r²SCAN", "program": "dft", "known_error": "In our tests on 74 crystals, none a known magnet or with a U, 83 quadrupole couplings lay typically 10% from the measured ones, but small ones can be far off, and in four salts with nearly degenerate d orbitals Fe's Mössbauer splittings were mostly 1.6 to 3 times too large."}, "notes": ["The gradients are for atoms at rest. Vzz is the tensor's principal value of largest size. A coupling is the size of eQVzz/h, for the isotope's tabulated quadrupole moment Q (Stone, IAEA, INDC(NDS)-0833, 2021).", "The gradients are those of the magnetic state, whose order, uneven filling of the orbitals or slight distortion can give a site a gradient or an asymmetry that the structure's symmetry forbids. Where it makes a site's atoms differ, the largest is given. An NQR line leaves out the hyperfine field of that order, which would split it.", "The remaining notes are on the crystal's structure and ground state.", "r²SCAN can choose the wrong magnetic order, or give one to a crystal that really has none."], "caution": "Some of these results are doubtful; see the notes after them.", "values": {"sites": {"Co": {"Vzz_1e21_V_per_m2": 3.92, "asymmetry": 0.82, "Vzz_axis": "along b", "isotope": "59Co", "quadrupole_coupling_size_MHz": 39.8, "highest_NQR_line_MHz": 7.92}, "Ge": {"Vzz_1e21_V_per_m2": -8.4, "asymmetry": 0.47, "isotope": "73Ge", "quadrupole_coupling_size_MHz": 39.8, "highest_NQR_line_MHz": 6.52}}}, "structure": {"cell": {"a": 5.471, "b": 3.121, "c": 6.116}, "sites": [["Co", "4c", 0.0026, 0.25, 0.1984], ["Ge", "4c", 0.1947, 0.25, 0.5659]], "relaxed_in": "r²SCAN", "starting_structure": "a calculated one from the Alexandria database"}, "ground_state": {"method": "r²SCAN", "program": "dft", "energy_above_hull_meV_per_atom": 0, "magnetic_order": "antiferromagnetic"}, "notes_on_the_results": {"notes": ["By Löwdin's projections, Co's d orbitals hold 7.94 electrons, and dxy + dx²−y² − (dxz + dyz)/2 − dz² is +0.04, with z along the axis of Vzz. These counts move charge from anions to cations, so they compare only between sites with like neighbours, and to about 0.03 electron. A positive imbalance makes Vzz more positive, but uneven p orbitals, which aren't counted, often outweigh it.", "Where the asymmetry is near 1, Vzz's sign and axis say little.", "The remaining notes are on the crystal's structure and ground state.", "Calculated moments can open a gap as narrow as this crystal's in one that is really a metal, as r²SCAN's do in TaSe₂, though a real gap may also be wider."]}, "run_times": {"this_property": ["r²SCAN single point with electric field gradients (8 atoms, 360 k-points, spin-polarised): 89 s on 4 vCPUs (AMD EPYC).", "r²SCAN single point (8 atoms, 360 k-points, spin-polarised): 1.7 min on 4 vCPUs (AMD EPYC).", "Together these used 13 vCPU-minutes."]}}